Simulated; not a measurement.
{"property": "capture of carriers at a defect's level", "host": "crystalline InGaZnO₄, with Ga and Zn ordered in rows", "formula": "InGaZnO4", "space_group": "P2/m", "defect": "Li on a site of Zn next to Sn on a site of In", "symbol": "Li_Zn–Sn_In", "level": "(+2/+1)", "lies_on": "site 1 of In's 2 kinds (6 O at a mean 2.19 Å in the crystal)", "series": ["Capture at the levels of Li_Zn–Sn_In in crystalline InGaZnO₄, with Ga and Zn ordered in rows", "Capture at the (+2/+1) level of Li_Zn in crystalline InGaZnO₄, with Ga and Zn ordered in rows, alone and with a neighbouring defect", "Capture at the (+2/+1) level of Sn_In in crystalline InGaZnO₄, with Ga and Zn ordered in rows, alone and with a neighbouring defect"], "method": "Every value is calculated by DFT, and not measured, in our plane-wave PAW DFT code. Each is under its method's name: the screened hybrid HSE06; DD-r²SCAN, which is r²SCAN with a share of 1/ε∞ = 0.247 of unscreened exact exchange; the middle-range hybrid HISS; or plain r²SCAN, whose gap is too narrow. The cell has 168 sites, on r²SCAN's lattice, with one mean-value k-point and smooth cutoffs centred on 510 eV (HSE06 and HISS) and 540 eV (DD-r²SCAN and r²SCAN). Each charge's start came from a search of many sites, shapes and spins in r²SCAN and HSE06, on an earlier build. HSE06 relaxed those starts. To find two states that a downhill path joins, one charge's structure is then given the other charge and relaxed. Each method relaxed both states at those spins, and followed each along the line through the minima, with closed shells kept unpolarised. Lower electronic states were searched for at both minima's structures, and not at the other points. The points take a looser SCF tolerance than the default, which moved a test's energy by under 0.2 meV. Where the carrier leaves its orbital on the defect, the difference of the two curves is extended as a straight line. Levels have Kumagai and Oba's correction (Phys. Rev. B 89, 195205), and count from that method's own band edges. The ions beyond the cell are added, as a second vibration that a point charge displaces, to the relaxation energies, Huang–Rhys factors, light, barriers and cross-sections. Cross-sections follow Alkauskas, Yan and Van de Walle (Phys. Rev. B 90, 075202), on each method's anharmonic curves. All take HSE06's electron–phonon coupling with the bands within 26 meV of the edge, uncorrected for the cell's charge, and a point charge's Sommerfeld factor at HSE06's harmonic mean mass. That analysis is by our own code. There is no spin–orbit coupling, dispersion term, vibrational entropy or narrowing of the gap by vibrations.", "lab_check": {"result": "This kind missed most of the marks that were set before it was compared with measurements. Only its levels passed. The figures are HSE06's, mostly for Si, Ge and GaN, and no gate oxide or silicon nitride was checked.", "levels": "Passed in HSE06 and DD-r²SCAN, and missed in the other two. 55 of 57 were found, and missed by 0.13 eV on average (10% of the gap), and by up to 0.67. DD-r²SCAN's missed by 0.13, HISS's by 0.18 and r²SCAN's by 0.28. Differences within a host missed by 0.14 eV, which is 90% of their mean size, though those over 0.2 eV had the right sign in 93% of pairs. The only three in oxides (Ga₂O₃ and ZnO) were all about 0.4 eV too shallow (34 to 71% of their depth). HSE06's gaps of GaN and AlN are 8% too narrow, and the other hybrids' 5 to 16% too wide. Oxides' gaps may be further off.", "relaxation_energies": "Missed. 20 were too large by 0.17 eV on average (53% of the measured mean), as an offset and not a factor, and the other hybrids' were larger still. In GaN about 0.07 eV of that comes from how the measured ones are defined. Changes within a host were good to 28%, and those over 0.1 eV had the right sign in 96% of pairs. Ten phonon energies were 37% too low, largely as they leave out the ions beyond the cell.", "light": "Missed. All 16 energies were too low, by 0.45 eV on average (17%; DD-r²SCAN's missed by 12% and HISS's by 11%) and by up to 1.3 in ZnO, though changes over 0.2 eV within a host all had the right sign. Ten widths in GaN were within 11% on average, but their order was unreliable.", "cross_sections": "Missed badly. 30 of 44 got a value. The 16 that release under three times their relaxation energy were off by a median factor of 10, and by up to 10⁵. The other 14 were off by a median factor of about 6,000, and by up to 10¹⁰ or more, nearly all too low, as were all 7 at attractive centres.", "barriers": "Missed. The cross-sections' own had a value for only 11, which missed by 0.02 eV on average, or as much as their size. Of the 16 classical barriers on the curves, 8 were under 0.1 eV, and the rest were 0.12 to 2.3 eV. So a high barrier or a small cross-section here doesn't show that the real capture is slow."}, "known_error": "A random sample, of 69 levels of 25 defects, was repeated in HSE06 in a cell about twice as large, at one k-point. In gaps over 2 eV the levels moved by 0.3% of the gap on average, the relaxation energies by 1.5% of their mean and the barriers by 5% of theirs. In narrower gaps those were 1.3%, 7% and 27%, the last mostly in a few cases. Cross-sections typically moved under twofold, but at worst by over 10⁵ (in Ge). By the later, fuller set of those repeats, about one in nine distances between the minima, and one in seven Huang–Rhys factors, moved by 10% or more. Searching 26 crossings in all coordinates changed their barriers by about 20% of their mean, and lowered 5 by over 0.1 eV. In a small cell, VASP's HSE06 repeated 172 sums of the two relaxation energies to 0.3% of their mean in the wider gaps, and to 0.5% in the narrower. In one more it ended in another electronic state, and was 55% higher. A barrier that rests on an extended curve is rough. Searching 61 defects again, with three times the random moves, found a lower state at 7 of their 183 stable charges (4%).", "definitions": "Q is the mass-weighted distance along the straight line from the higher charge's minimum (x = 0) to the lower's (x = 1). A charge's relaxation energy is its energy at the other's structure above its own minimum. Its phonon energy is from the cell's curvature along Q about that minimum, and its Huang–Rhys factor counts the phonons in its relaxation. A barrier on the curves is the least classical energy at which the two states meet, with the carrier at its band's edge. Tunnelling or a crossing off the line can make a real activation energy far lower, and a repulsive centre's field adds to it. Marcus's is (released − λ)²/4λ, for the mean relaxation energy λ, where the two are within twofold. A capture is inverted if it releases more than the final charge's relaxation energy. Light's energies are vertical ones, between the level and that band's edge. They're given where they lie in the gap and both charges keep the carrier on the defect, and don't show that it glows. A width is at half height, for a Gaussian. It takes one vibration along the line for all those in the cell, and so is narrower than they would give wherever soft and stiff ones both take part. A cross-section is for direct capture by many phonons alone, into one final structure, and is the coefficient over √(3kT/m), with the density-of-states mass. It leaves out capture through excited or hydrogen-like states, other vibrations, Auger capture and light, so a real one can be far larger. The carrier is taken to be in its band, though many oxides trap holes by themselves. A host's atom between the sites, with an empty site beside it, has sometimes just swung aside by about 1 Å, with its bonds whole. A small v is a vacancy.", "notes_with_values_in_HSE06_unless_they_name_another_method": ["Some of these results are doubtful; see the notes after them."], "band_gap_eV": {"HSE06": 3.02, "DD-r²SCAN": 4.08, "HISS": 4.04, "r²SCAN": 1.79}, "level_above_valence_band_eV": {"HSE06": -0.04, "DD-r²SCAN": 0.58, "HISS": 0.46}, "distance_between_the_minima_u½Å": {"HSE06": 2.73, "DD-r²SCAN": 2.95, "HISS": 2.98}, "longest_move_of_an_atom_Å": {"HSE06": 0.15, "DD-r²SCAN": 0.17, "HISS": 0.16}, "part_of_each_relaxation_energy_from_ions_beyond_the_cell_eV": 0.26, "states": [{"charge": 2, "net_spin_μB": 2, "structure_in_HSE06": "One Li lies on a 5-fold site of Zn, with 5 O at 1.88 to 2.30 Å. One Sn lies on a 6-fold site of In, with 6 O at 2.06 to 2.14 Å. Those two atoms are 3.44 Å apart.", "relaxation_is_a_rough_one_from_an_extended_curve_in": "HSE06, DD-r²SCAN and HISS", "relaxation_energy_eV": {"HSE06": 0.9, "DD-r²SCAN": 1.05, "HISS": 1.19}, "phonon_energy_meV": {"HSE06": 27, "DD-r²SCAN": 29, "HISS": 31}, "Huang_Rhys_factor": {"HSE06": 27.0, "DD-r²SCAN": 31.0, "HISS": 34.0}}, {"charge": 1, "net_spin_μB": 1, "structure_in_HSE06": "One Li lies on a 5-fold site of Zn, with 5 O at 1.93 to 2.36 Å. One Sn lies on a 6-fold site of In, with 6 O at 2.04 to 2.14 Å. Those two atoms are 3.47 Å apart.", "relaxation_energy_eV": {"HSE06": 1.17, "DD-r²SCAN": 1.33, "HISS": 1.42}, "phonon_energy_meV": {"HSE06": 33, "DD-r²SCAN": 33, "HISS": 34}, "Huang_Rhys_factor": {"HSE06": 31.0, "DD-r²SCAN": 36.0, "HISS": 37.0}}], "electron_capture": {"reaction": "Li_Zn–Sn_In(+2) + e⁻ → Li_Zn–Sn_In(+1)", "centre": "attractive", "energy_released_eV": {"HSE06": 3.06, "DD-r²SCAN": 3.5, "HISS": 3.58}, "barrier_rests_on_an_extended_curve_in": "HSE06, DD-r²SCAN and HISS", "Marcus's_barrier_eV": {"HSE06": 0.99, "DD-r²SCAN": 1.12, "HISS": 1.0}, "emitted_light_eV": {"HSE06": 1.88, "DD-r²SCAN": 2.17, "HISS": 2.17}, "its_width_at_0_K_eV": {"HSE06": 0.52, "DD-r²SCAN": 0.54, "HISS": 0.56}, "doubts_on_the_cross_section": "An attractive centre often captures much faster through its hydrogen-like states.", "direct_multiphonon_cross_section_at_300_K_cm²": {"HSE06": 1.1e-23, "DD-r²SCAN": "under 1e-24", "HISS": "under 1e-24"}, "in_HSE06": {"coupling_eV_per_u½Å": 0.0044, "coupling_taken_at": "Li_Zn–Sn_In(+2)", "Sommerfeld_factor_at_300_K": 14.0, "coefficient_at_300_K_cm³_per_s": 2.5e-16, "cross_section_cm²": {"150 K": "under 1e-24", "450 K": 3.4e-22}, "its_activation_energy_near_300_K_eV": 0.21}}, "hole_capture": {"reaction": "Li_Zn–Sn_In(+1) + h⁺ → Li_Zn–Sn_In(+2)", "centre": "repulsive", "energy_released_eV": {"HSE06": -0.04, "DD-r²SCAN": 0.58, "HISS": 0.46}, "barrier_rests_on_an_extended_curve_in": "HSE06 and DD-r²SCAN", "barrier_on_the_curves_eV": {"DD-r²SCAN": 0.07}, "Marcus's_barrier_eV": {"HSE06": 0.28, "DD-r²SCAN": 0.08, "HISS": 0.14}, "absorbed_light_that_frees_the_carrier_eV": {"HSE06": 1.14, "DD-r²SCAN": 1.92, "HISS": 1.87}, "direct_multiphonon_cross_section_at_300_K_cm²": {"HSE06": 1.5e-22, "DD-r²SCAN": 7.1e-19, "HISS": 4.9e-20}, "its_range_among_the_hybrids_in_decades": 3.7, "in_HSE06": {"coupling_eV_per_u½Å": 0.022, "coupling_taken_at": "Li_Zn–Sn_In(+2)", "Sommerfeld_factor_at_300_K": 0.00055, "coefficient_at_300_K_cm³_per_s": 1.2e-15, "cross_section_cm²": {"150 K": "under 1e-24", "450 K": 7.5e-21}, "its_activation_energy_near_300_K_eV": 0.29}}, "agreement_between_methods": {"the_level_lies": {"outside the gap": "HSE06", "in the gap's lower half": "DD-r²SCAN and HISS"}, "the_lower_barrier_on_the_curves_is": {"the hole's": "HSE06, DD-r²SCAN and HISS"}, "the_electron's_capture_is": {"inverted": "HSE06, DD-r²SCAN and HISS"}, "the_hole's_capture_is": {"not inverted": "HSE06, DD-r²SCAN and HISS"}, "range_of_λ_among_the_hybrids_as_percent_of_its_mean": 23}, "atoms_in_HSE06": {"orbital_that_takes_the_carrier": "By Löwdin's projections at x = 0.5 and one k-point, which can make like atoms differ, it has 59% on O7 (mostly p) and 6% on O11 (mostly p), and 6% on the half of the atoms that is furthest from the defect.", "bonds_and_near_distances_that_change_most_Å_from_+2_to_+1": ["Zn1–O7 2.549 → 2.286", "O7–Li1 2.090 → 1.968", "Ga2–O7 1.977 → 1.866", "Ga1–O7 1.968 → 1.862", "Zn1–O13 1.932 → 2.027", "Ga2–O12 2.084 → 2.163"], "columns": "atom | place at x = 0, in Å from the defect's middle | move to x = 1, in Å | moments at x = 0 and 1, in μB | Bader charges likewise", "nearest_atoms": ["Li1 | -0.77 0.45 1.47 | -0.09 -0.06 -0.01 | 0.01 0.00 | 0.90 0.90", "Sn1 | 0.77 -0.45 -1.47 | 0.00 0.00 -0.01 | 0.00 0.00 | 2.55 2.55", "O1 | 0.84 -0.42 1.92 | 0.00 0.00 0.00 | 0.00 0.00 | -1.37 -1.37", "O2 | -0.77 2.42 1.57 | 0.00 -0.02 0.01 | 0.79 0.80 | -0.83 -0.82", "O3 | -0.82 0.43 -0.51 | 0.02 0.01 -0.02 | 0.03 0.01 | -1.31 -1.32", "O4 | 0.75 -2.28 -0.51 | 0.00 0.00 -0.01 | 0.00 0.00 | -1.31 -1.31", "O5 | 2.36 -1.33 -2.47 | 0.00 0.00 -0.01 | 0.00 0.00 | -1.31 -1.31", "O6 | 0.81 1.36 -2.49 | 0.01 0.00 -0.01 | 0.00 0.00 | -1.31 -1.31", "O7 | -2.61 -0.52 1.63 | 0.02 0.02 0.11 | 0.76 0.00 | -0.85 -1.37", "O8 | 2.35 0.47 -0.39 | 0.00 0.00 -0.01 | 0.00 0.00 | -1.33 -1.33", "O9 | -0.78 -1.37 -2.61 | 0.00 0.00 0.00 | 0.00 0.00 | -1.33 -1.33", "O10 | -0.83 0.61 3.77 | 0.04 0.02 0.04 | 0.03 0.03 | -1.33 -1.33", "Zn1 | -2.48 -0.42 4.17 | -0.01 -0.01 -0.15 | 0.02 0.00 | 1.34 1.36", "Ga1 | -2.54 -2.48 1.52 | -0.01 0.13 0.02 | 0.00 0.00 | 1.99 1.99", "Ga2 | -4.29 0.53 1.53 | 0.11 -0.07 0.01 | 0.00 0.00 | 2.00 1.99", "O11 | -2.56 -2.31 3.62 | 0.00 -0.08 0.10 | 0.05 0.00 | -1.31 -1.34", "O12 | -4.17 0.44 3.61 | -0.06 0.03 0.10 | 0.04 0.00 | -1.31 -1.34", "O13 | -2.47 -0.42 6.11 | 0.00 0.00 -0.05 | 0.01 0.00 | -1.31 -1.30"]}, "curves_in_HSE06": {"columns": "x | Q in u½Å | the cell's energy in eV above its own minimum, of Li_Zn–Sn_In(+2) | of Li_Zn–Sn_In(+1). Brackets mark a point that the curve leaves out, as one charge's electrons are changing their state there or before it, and a dash one that wasn't obtained.", "points": ["-1.87 | -5.11 | 2.597 | –", "-1.38 | -3.76 | 1.400 | –", "-0.91 | -2.49 | 0.607 | –", "-0.47 | -1.30 | 0.160 | (1.417)", "0.00 | 0.00 | 0.000 | 0.914", "0.25 | 0.68 | 0.040 | 0.525", "0.50 | 1.37 | 0.147 | 0.238", "0.75 | 2.05 | (0.277) | 0.061", "1.00 | 2.73 | (0.337) | 0.000", "1.38 | 3.78 | (0.481) | 0.149", "1.76 | 4.81 | (0.923) | 0.613", "2.14 | 5.84 | (1.698) | 1.415", "2.52 | 6.88 | – | 2.621"]}, "host_crystal": {"primitive_cell_Å": ["6.6346 0.0248 0.0275", "-1.6479 2.8543 0.0000", "1.6985 0.9806 8.6074"], "supercell_matrix": [[-2, -3, 1], [0, 3, -1], [-1, -3, -1]], "nearest_image_Å": 13.2, "means_over_directions_in_r²SCAN": {"optical_permittivity": 4.05, "static_permittivity": 11.9, "mean_longitudinal_optical_phonon_meV": 70}, "masses_of_one_band_and_valley_in_HSE06": {"electron": {"density_of_states": 0.25, "harmonic_mean": 0.25}, "hole": {"density_of_states": 2.1, "harmonic_mean": 1.7}}}, "notes_on_the_results": {"notes_with_values_in_HSE06_unless_they_name_another_method": ["In the search for starts this pair at +2 lay above its separated parts at every Fermi level, so there it isn't bound, and would last only while they can't move.", "In HSE06 the level lies outside the gap, so one of the two charges would give up its carrier to a band.", "In r²SCAN a carrier spread over the cell on relaxing, so there are no values."]}, "run_times": ["HSE06 relaxation and search for lower electronic states in our DFT code, 3 runs (168 atoms): 38 to 50 s each on one H100.", "HSE06 in our DFT code: both charges' relaxations, the points of both curves, and the searches for lower electronic states (168 atoms): 330 s on one H100.", "HSE06 relaxation of the perfect supercell, and band edges in the primitive cell, in our DFT code (168 atoms): 20 s on one H200.", "HSE06 electron–phonon couplings with the band edges in our DFT code (168 atoms): 123 s on one H100.", "DD-r²SCAN in our DFT code: both charges' relaxations, the points of both curves, and the searches for lower electronic states (168 atoms): 370 s on one H100.", "DD-r²SCAN relaxation of the perfect supercell, and band edges in the primitive cell, in our DFT code (168 atoms): 27 s on one H200.", "HISS in our DFT code: both charges' relaxations, the points of both curves, and the searches for lower electronic states (168 atoms): 376 s on one H100.", "HISS relaxation of the perfect supercell, and band edges in the primitive cell, in our DFT code (168 atoms): 41 s on one H200.", "r²SCAN in our DFT code: both charges' relaxations, the points of both curves, and the searches for lower electronic states (168 atoms): 1,788 s on 32 vCPUs (AMD EPYC 9755).", "r²SCAN relaxation of the perfect supercell, and band edges in the primitive cell, in our DFT code (168 atoms): 18 s on 32 vCPUs (AMD EPYC)."]}